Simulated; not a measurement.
{"formula": "Na2PbMnCl6", "space_group": "R3", "property": "orbital make-up of the electronic states", "method": {"name": "r²SCAN+U+rVV10 (U = 1.7 eV on Mn), with Löwdin's projections of the states", "program": "our DFT code", "known_error": "In our tests on eleven compounds of Cr to Ni, VASP's U, which acts on other orbitals than our DFT code's, gave the d states 1 to 9 points more of the valence edge, in one made the lowest empty state another band's, and moved the d states' centre up by up to 0.4 eV and the anion's p down by up to 0.6 in the five where those were compared, while another choice of orbitals often changes a share by 10 to 60% of itself."}, "notes": ["Our DFT code projects the states on free atoms' orbitals, made orthogonal by Löwdin's method, and our own script averages over energy, so counts and shares are approximate.", "A shell's centre is the mean energy of the middle 80% of its filled states, over all its element's atoms, and its marks are the means around their 10% and 90% points. Its count includes its share of the bonds, so a formally empty shell has one too.", "Energies are from the valence-band top, and states are counted down to −12 eV, or −17 for Pb 6s, Pb 6p and Cl 3p. A shell may have gaps between its marks, so its centre is a mean and needn't be a level. Weight in a distant band can pull a mark far out, and the centre too.", "The U lowers the filled states of the shell that it acts on and raises the empty ones, so these figures depend on its size.", "The shares of the highest filled and the lowest empty state are means over any states that are degenerate with them. Those within 0.3 eV can differ, since a flatter band nearby can outweigh that state.", "The rest of the states lies in shells that aren't named, such as most elements' outer s, or in no orbital, as between the atoms. Most metals' empty p shells aren't projected on, so their neighbours' counts and shares take in part of that weight.", "These states are calculated without spin–orbit coupling, which would split Pb 6p.", "The remaining notes are on the crystal's structure and ground state.", "In our tests on five chlorides and bromides, the gap in r²SCAN with a U was up to 1.5 eV too narrow.", "With spin–orbit coupling a gap in r²SCAN+U+rVV10 is usually too narrow, so it needn't be nearer the real one than the gap without.", "r²SCAN+U+rVV10 can choose the wrong magnetic order, or give one to a crystal that really has none."], "structure": {"cell": {"a": 6.873, "c": 18.531}, "sites": [["Na", "3a", 0, 0, 0], ["Na", "3a", 0, 0, 0.4915], ["Pb", "3a", 0, 0, 0.1972], ["Mn", "3a", 0, 0, 0.6908], ["Cl", "9b", 0.0069, 0.362, 0.4266], ["Cl", "9b", 0.0388, 0.6575, 0.268]], "relaxed_in": "r²SCAN+U+rVV10 (U = 1.7 eV on Mn)", "starting_structure": "a calculated one from the Alexandria database"}, "values": {"filled_shells": {"Pb 6s": {"electrons_per_atom": 2.0, "centre_eV": -6.13, "lower_mark_eV": -7.7, "upper_mark_eV": -0.6}, "Pb 6p": {"electrons_per_atom": 1.2, "centre_eV": null, "lower_mark_eV": null, "upper_mark_eV": -1.8}, "Mn 3d": {"electrons_per_atom": 5.2, "centre_eV": -2.78, "lower_mark_eV": -3.9, "upper_mark_eV": -0.7}, "Cl 3p": {"electrons_per_atom": 5.6, "centre_eV": -2.09, "lower_mark_eV": -3.6, "upper_mark_eV": -1.0}}, "shares_within_0.3_eV_of_the_valence_band_top_percent": {"Cl 3p": 66, "Mn 3d": 22, "Pb 6s": 9, "Pb 6p": 1, "the rest": 2}, "shares_within_0.3_eV_of_the_conduction_band_bottom_percent": {"Pb 6p": 47, "Mn 3d": 30, "Cl 3p": 8, "the rest": 15}, "shares_of_the_highest_filled_state_percent": {"Cl 3p": 67, "Mn 3d": 19, "Pb 6s": 12, "Pb 6p": 1, "the rest": 1}, "shares_of_the_lowest_empty_state_percent": {"Pb 6p": 62, "Cl 3p": 11, "Mn 3d": 3, "the rest": 24}}, "ground_state": {"method": "r²SCAN+U+rVV10", "program": "our DFT code", "energy_above_hull_meV_per_atom": 39, "magnetic_order": "antiferromagnetic"}, "notes_on_the_results": {"notes": ["Part of Pb 6p lies far down, among the s bands, which pull its lower mark down to −14.3 eV, and can pull its centre too, which comes out at −4.64 eV, so neither is given as a value."]}, "run_times": {"this_property": ["Our DFT code, r²SCAN+U+rVV10 single point with density of states (20 atoms, 48 k-points, 405-point k-mesh for the density of states, spin-polarised): 5.2 min on 16 vCPUs (Intel Xeon)."]}}